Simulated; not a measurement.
{"material": "amorphous SiO₂/largely crystalline HfO₂ with an oxide layer of 75% Y and 25% Eu", "family": "dipole layers between amorphous silica and largely crystalline hafnia", "design": {"dopant": "Y", "codopant": "Eu", "share": 25}, "added_cations_1e14_per_cm2": {"Eu": 1.81, "Y": 5.44}, "method": "Learned potentials made this structure. NEP89 quenched the two films, and PET-MAD relaxed them, and then, with every mass set to 25 u, melted the middle of the stack at 5000 K, held it at 3200 K for 4.5 ps, cooled it to 1400 K in 9 ps and then to 100 K, and relaxed it. r²SCAN in VASP at 420 eV (PAW, Γ point, dipole correction) then relaxed it for up to 12 steps, towards 0.12 eV/Å. Atoms tagged 0 stayed where the potentials put them, and those tagged 2 moved as one body. A threshold shift is the vacuum step of a blank, which is the same stack with a layer of HfO₂, less this stack's. The learned potential is poor for open 4f shells, so it melted Y in place of Eu, and only the DFT relaxation tells the two apart. There Eu is trivalent, with its 4f electrons held in the core, so their levels are left out of the gap. Our DFT code has no PAW file of Eu, Gd or Yb with 4f in the core, so VASP calculated these cells. The undoped ones are our DFT code's.", "check_against_measurements": "This method missed its check: for six elements, differences between mean shifts were 0.32 V off, where 0.25 was allowed and predicting no change gives 0.44. That supports a large change's direction, and not its size. The other quantities are unchecked. No measured shift was compared for Eu. Measured with Y alone, in other stacks: −0.14 V for 0.1 nm of its oxide, and −0.22 V for 0.7 nm (Zheng et al., IEEE Transactions on Electron Devices, 2022).", "limits": "There is no silicon channel, gate metal or fixed charge, and the layer was put at the interface by hand. The potentials have no explicit long-range electrostatics. PET-MAD's energies favour large dipoles more than r²SCAN's do, so it probably exaggerates differences between layers. The slab's free faces can set its gap. The melt's height is fixed by an assumed volume for each oxide, which the added thickness mostly repeats.", "note": "This is one small glass. Its step scatters from glass to glass by 0.6 to 1.2 V, depending on the layer, so only the mean of many is a prediction. A state's shares are of its weight inside VASP's PAW spheres, and another division would give other shares.", "zero_of_the_shifts": "The blank only adds HfO₂ to HfO₂, which should shift nothing, yet its vacuum step lies 0.26 ± 0.05 V from that of the stack with no layer, for an unknown cause. So the zero of these shifts is unsure by about that much, and those from the blank were mostly more negative than the measured ones.", "threshold_shift_of_all_cells_V": {"mean": -0.601, "standard_error": 0.073, "cells": 128, "mean_from_the_stack_with_no_layer": -0.336}, "r2SCAN": {"vacuum_step_hafnia_less_silica_eV": -2.394, "slab_gap_eV": 3.73, "highest_filled_state_shares": {"O": 0.93, "Si": 0.01, "Hf": 0.0, "Eu": 0.0, "Y": 0.06}, "lowest_empty_state_shares": {"O": 0.13, "Si": 0.0, "Hf": 0.87, "Eu": 0.0, "Y": 0.0}, "threshold_shift_V": 0.569, "largest_force_left_eV_per_angstrom": 0.304, "dopants": {"Eu": {"effective_coordination_number": 5.44, "oxygen_bond_angstrom": 2.325, "share_of_its_oxygens_on_Si": 0.6, "share_of_its_oxygens_on_Hf": 0.2}, "Y": {"effective_coordination_number": 5.37, "oxygen_bond_angstrom": 2.274, "share_of_its_oxygens_on_Si": 0.52, "share_of_its_oxygens_on_Hf": 0.56}}, "Si_O_Si_bridges": 39, "oxygens_on_one_Si": 18, "O_O_bonds": 0}, "structure_from_the_learned_potentials": {"cell_angstrom": [10.5, 10.5, 29.0], "elements": "O Si O O O O O O Si Si O O O Si O O O Si O O Si O O O Si Si O Si Si Si Si O O O O O O Si Si O Si O Si O O O O O Si Si O O O Si O O O Si O O Si O Si O O Si Si O O O O O Hf O O O Hf O O O O O O O O O Hf O Hf O O O O O O O Hf O O O O O Hf O Hf O O O Hf O Hf Hf Hf O O O Hf O Hf Hf O O O Hf Hf O Hf O Hf O O Hf O O O Hf O Hf Hf Hf O Hf O O O O O O Eu O O O O O Eu Y O Y Y O Y Y O Y", "tags": "11000011000111110101000110110001100010001001010111000100100101010110100021211122221122221212212211122111121222221212111121122122212211111212211111111111111111111111", "positions_angstrom": [[4.027, 4.57, 12.12], [0.732, 1.222, 9.234], [7.84, 9.416, 5.634], [8.157, 5.403, 7.424], [1.144, 0.239, 5.881], [3.814, 4.537, 5.622], [6.523, 8.994, 10.589], [6.528, 0.933, 9.756], [5.002, 1.686, 6.157], [2.759, 5.348, 6.584], [5.724, 2.92, 5.411], [1.785, 2.576, 12.414], [4.255, 9.98, 9.755], [2.993, 10.114, 10.786], [9.081, 5.055, 9.802], [8.299, 7.639, 12.159], [7.448, 3.324, 8.932], [0.768, 8.226, 11.372], [1.737, 1.59, 8.003], [2.349, 8.656, 11.117], [8.158, 5.497, 5.796], [0.932, 2.723, 5.683], [3.029, 6.828, 6.003], [0.83, 6.636, 11.678], [0.69, 6.381, 15.4], [9.995, 9.21, 8.687], [10.182, 8.542, 10.148], [0.184, 2.572, 11.845], [6.322, 9.556, 6.2], [4.019, 7.942, 6.618], [8.679, 4.283, 8.474], [5.237, 5.687, 9.996], [1.95, 7.28, 15.747], [1.177, 5.092, 6.483], [6.14, 9.698, 7.818], [0.122, 8.522, 5.638], [9.635, 1.631, 12.549], [4.744, 5.787, 8.48], [5.435, 4.437, 5.865], [9.903, 0.354, 8.736], [6.608, 6.873, 14.315], [5.652, 0.36, 5.54], [0.051, 3.935, 6.261], [1.712, 0.373, 10.181], [9.838, 3.474, 7.656], [5.021, 3.101, 9.983], [8.956, 8.503, 7.674], [0.207, 9.088, 12.63], [2.796, 1.477, 13.219], [6.154, 2.358, 9.067], [4.578, 7.365, 8.055], [5.369, 8.294, 5.786], [9.338, 4.465, 5.307], [7.025, 8.684, 12.111], [8.583, 6.984, 5.396], [2.973, 9.179, 6.528], [0.248, 2.426, 10.212], [1.333, 9.26, 6.485], [5.412, 1.902, 7.702], [10.357, 4.123, 12.232], [9.041, 8.372, 6.052], [5.966, 7.851, 13.082], [1.845, 1.586, 6.383], [10.22, 6.94, 14.265], [5.596, 4.886, 7.427], [5.192, 4.373, 10.985], [5.858, 9.983, 9.438], [3.397, 1.702, 5.974], [10.158, 5.773, 16.568], [3.217, 5.222, 8.167], [0.969, 8.95, 8.041], [6.674, 5.241, 5.166], [6.583, 7.756, 23.407], [9.258, 2.559, 20.159], [0.039, 6.017, 23.78], [4.404, 3.817, 17.971], [9.245, 8.617, 13.844], [1.092, 10.486, 18.355], [2.481, 9.513, 23.828], [5.286, 9.505, 23.777], [2.8, 4.258, 22.004], [0.08, 4.269, 21.817], [4.119, 9.532, 20.141], [1.283, 2.341, 19.824], [2.482, 6.008, 23.822], [8.056, 0.759, 22.016], [6.582, 0.756, 23.404], [7.728, 9.51, 23.834], [2.862, 9.484, 18.416], [0.086, 0.76, 21.82], [9.308, 10.023, 15.335], [0.032, 2.521, 23.771], [2.805, 0.758, 22.012], [7.145, 4.52, 18.533], [5.336, 7.75, 21.819], [8.058, 7.763, 22.023], [5.453, 0.761, 19.594], [1.537, 4.396, 18.299], [7.644, 7.759, 15.225], [5.329, 4.255, 21.811], [2.476, 2.512, 23.822], [9.505, 3.839, 17.968], [10.353, 0.792, 19.644], [9.541, 9.538, 20.248], [2.848, 2.731, 18.482], [0.088, 7.774, 21.828], [3.468, 0.481, 12.087], [8.052, 4.264, 22.011], [3.92, 6.007, 22.294], [7.723, 2.51, 23.822], [9.17, 6.013, 22.307], [1.332, 4.262, 23.4], [0.482, 3.728, 16.406], [5.335, 0.752, 21.816], [1.755, 7.978, 19.196], [5.285, 6.001, 23.772], [5.439, 7.83, 19.514], [9.931, 2.317, 15.582], [10.433, 7.874, 19.631], [8.526, 6.001, 17.946], [5.281, 2.508, 23.77], [7.661, 9.899, 13.012], [1.913, 2.317, 16.719], [1.338, 7.763, 23.41], [1.332, 0.762, 23.405], [1.281, 4.885, 14.865], [3.921, 9.509, 22.299], [7.728, 6.006, 23.832], [9.165, 2.513, 22.297], [6.548, 9.598, 19.246], [0.038, 9.521, 23.791], [3.916, 2.509, 22.293], [4.084, 2.588, 20.209], [9.335, 7.896, 17.975], [6.628, 2.414, 19.988], [7.882, 2.497, 18.439], [4.641, 6.003, 20.109], [6.578, 4.257, 23.399], [0.172, 4.038, 19.683], [9.174, 9.513, 22.311], [2.806, 7.761, 22.016], [5.419, 4.19, 19.626], [4.233, 7.996, 17.956], [9.573, 5.941, 19.837], [5.713, 9.669, 15.958], [1.872, 0.643, 14.203], [3.889, 0.894, 18.259], [7.36, 5.52, 13.826], [4.034, 8.044, 15.799], [6.431, 1.324, 17.678], [6.892, 7.159, 18.242], [5.246, 6.282, 15.021], [6.57, 2.336, 14.881], [2.881, 9.832, 16.434], [5.607, 4.034, 13.893], [8.63, 5.441, 11.813], [3.959, 2.27, 14.056], [7.575, 9.328, 17.156], [4.908, 1.113, 15.996], [9.023, 0.841, 18.151], [0.865, 0.41, 16.007], [8.392, 1.313, 14.21], [6.564, 4.195, 11.826], [1.824, 4.997, 12.62]]}, "structure_after_r2SCAN": {"cell_angstrom": [10.5, 10.5, 29.0], "elements": "O Si O O O O O O Si Si O O O Si O O O Si O O Si O O O Si Si O Si Si Si Si O O O O O O Si Si O Si O Si O O O O O Si Si O O O Si O O O Si O O Si O Si O O Si Si O O O O O Hf O O O Hf O O O O O O O O O Hf O Hf O O O O O O O Hf O O O O O Hf O Hf O O O Hf O Hf Hf Hf O O O Hf O Hf Hf O O O Hf Hf O Hf O Hf O O Hf O O O Hf O Hf Hf Hf O Hf O O O O O O Eu O O O O O Eu Y O Y Y O Y Y O Y", "tags": "11000011000111110101000110110001100010001001010111000100100101010110100021211122221122221212212211122111121222221212111121122122212211111212211111111111111111111111", "positions_angstrom": [[4.08, 4.549, 12.051], [0.715, 1.235, 9.197], [7.84, 9.416, 5.634], [8.157, 5.403, 7.424], [1.144, 0.239, 5.881], [3.814, 4.537, 5.622], [6.324, 8.954, 10.574], [6.51, 0.91, 9.771], [5.002, 1.686, 6.157], [2.759, 5.348, 6.584], [5.724, 2.92, 5.411], [1.845, 2.524, 12.157], [4.173, 10.028, 9.559], [2.974, 10.098, 10.648], [9.099, 5.035, 9.808], [8.19, 7.584, 12.021], [7.448, 3.324, 8.932], [0.82, 8.151, 11.249], [1.737, 1.59, 8.003], [2.382, 8.622, 10.982], [8.158, 5.497, 5.796], [0.932, 2.723, 5.683], [3.029, 6.828, 6.003], [0.905, 6.552, 11.433], [0.668, 6.36, 14.904], [9.995, 9.21, 8.687], [10.166, 8.532, 10.13], [0.199, 2.491, 11.709], [6.322, 9.556, 6.2], [4.019, 7.942, 6.618], [8.679, 4.283, 8.474], [5.266, 5.695, 9.984], [1.832, 7.432, 15.08], [1.177, 5.092, 6.483], [6.14, 9.698, 7.818], [0.122, 8.522, 5.638], [9.705, 1.402, 12.276], [4.744, 5.787, 8.48], [5.435, 4.437, 5.865], [9.903, 0.354, 8.736], [6.667, 6.759, 14.306], [5.652, 0.36, 5.54], [0.051, 3.935, 6.261], [1.645, 0.382, 10.2], [9.838, 3.474, 7.656], [5.041, 3.093, 9.966], [8.956, 8.503, 7.674], [0.277, 8.933, 12.569], [2.81, 1.425, 12.993], [6.17, 2.34, 9.057], [4.578, 7.365, 8.055], [5.369, 8.294, 5.786], [9.338, 4.465, 5.307], [6.915, 8.612, 12.039], [8.583, 6.984, 5.396], [2.973, 9.179, 6.528], [0.247, 2.506, 10.075], [1.333, 9.26, 6.485], [5.412, 1.902, 7.702], [10.346, 3.991, 12.225], [9.041, 8.372, 6.052], [5.937, 7.775, 13.121], [1.845, 1.586, 6.383], [10.022, 6.687, 13.813], [5.596, 4.886, 7.427], [5.267, 4.366, 10.941], [5.794, 9.992, 9.393], [3.397, 1.702, 5.974], [10.263, 5.79, 16.173], [3.217, 5.222, 8.167], [0.969, 8.95, 8.041], [6.674, 5.241, 5.166], [6.66, 7.795, 22.894], [9.302, 2.6, 19.669], [0.117, 6.057, 23.267], [4.463, 3.802, 17.45], [9.219, 8.532, 13.629], [1.144, 10.417, 17.969], [2.558, 9.553, 23.315], [5.363, 9.544, 23.264], [2.877, 4.297, 21.491], [0.158, 4.308, 21.304], [4.147, 9.558, 19.669], [1.316, 2.372, 19.331], [2.559, 6.047, 23.308], [8.133, 0.798, 21.503], [6.659, 0.796, 22.891], [7.805, 9.549, 23.32], [2.935, 9.462, 17.962], [0.164, 0.8, 21.307], [9.285, 9.975, 15.066], [0.109, 2.56, 23.258], [2.883, 0.798, 21.499], [7.183, 4.521, 17.955], [5.414, 7.79, 21.306], [8.136, 7.802, 21.51], [5.517, 0.792, 19.13], [1.616, 4.421, 17.85], [7.741, 7.618, 15.195], [5.406, 4.294, 21.298], [2.553, 2.552, 23.309], [9.566, 3.868, 17.505], [10.413, 0.826, 19.17], [9.593, 9.574, 19.758], [2.887, 2.754, 18.023], [0.166, 7.814, 21.315], [3.565, 0.406, 11.939], [8.13, 4.304, 21.498], [3.997, 6.047, 21.781], [7.8, 2.549, 23.309], [9.248, 6.052, 21.794], [1.409, 4.301, 22.887], [0.525, 3.726, 15.98], [5.412, 0.791, 21.303], [1.817, 7.917, 18.665], [5.362, 6.04, 23.259], [5.47, 7.842, 19.046], [9.948, 2.34, 15.169], [10.496, 7.912, 19.128], [8.555, 6.07, 17.422], [5.358, 2.548, 23.256], [7.621, 9.816, 12.886], [1.899, 2.292, 16.331], [1.415, 7.802, 22.897], [1.41, 0.801, 22.892], [1.384, 4.889, 14.492], [3.999, 9.548, 21.786], [7.805, 6.046, 23.318], [9.243, 2.553, 21.784], [6.585, 9.612, 18.889], [0.115, 9.56, 23.278], [3.994, 2.548, 21.78], [4.141, 2.656, 19.716], [9.395, 7.933, 17.499], [6.67, 2.481, 19.487], [7.942, 2.536, 17.961], [4.67, 6.014, 19.622], [6.655, 4.297, 22.886], [0.214, 4.086, 19.188], [9.252, 9.553, 21.798], [2.884, 7.8, 21.502], [5.474, 4.231, 19.087], [4.308, 8.032, 17.46], [9.642, 5.985, 19.333], [5.786, 9.641, 15.554], [1.781, 0.599, 13.86], [3.93, 0.91, 17.83], [7.435, 5.433, 13.82], [4.044, 8.099, 15.198], [6.526, 1.231, 17.301], [6.98, 7.159, 17.96], [5.308, 6.168, 14.994], [6.613, 2.269, 14.684], [2.935, 9.88, 16.012], [5.576, 4.021, 13.872], [8.712, 5.403, 11.833], [3.946, 2.188, 13.877], [7.628, 9.407, 16.821], [4.927, 1.045, 15.666], [9.132, 0.909, 17.657], [0.83, 0.383, 15.672], [8.388, 1.259, 13.919], [6.627, 4.199, 11.785], [1.88, 4.887, 12.273]]}, "run_times": ["melt and quench of 2 cells with the learned potential PET-MAD, 64 runs (164 atoms): 2,312 to 5,777 s each on 4 vCPUs (AMD EPYC, Intel Xeon).", "r²SCAN relaxation in VASP, 128 runs (164 atoms): 1,114 to 4,416 s each on 16 vCPUs (AMD EPYC, Intel Xeon).", "HSE06 single point in VASP, 4 runs (164 atoms): 1,417 to 2,151 s each on 16 vCPUs (AMD EPYC)."]}